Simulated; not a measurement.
{"formula": "Pd5ZnP", "space_group": "P4/mmm", "property": "surface energy and work function", "of": {"face": "(1 0 1)", "termination": "half a plane of Pd, with Pd at 0.70 Å and Pd at 0.99 Å beneath it as cut"}, "method": {"name": "r²SCAN on a slab", "program": "dft", "known_error": "In our r²SCAN tests, work functions were 0.2 eV too low on average and up to 0.7 (37 faces of 16 crystals), and five elements' mean surface energies within 21% of measurement; compounds' are untested."}, "notes": ["The surface stress is rough: in our test on one face of a metal, it went from 0.8 to 1.9 N/m with the mesh and the thickness.", "The cut leaves half of one plane on each side, and a face that ends in a whole plane can have very different values.", "The cut breaks 29.5 Pd–Pd (2.75 to 2.82 Å), 13.1 Pd–Zn (2.75 to 2.78 Å) and 6.6 Pd–P (2.41 Å) bonds per nm², for the two new faces together.", "The slab is bare and stoichiometric. A learned potential (PET-OMat) chose its cut and starting positions, from which r²SCAN relaxed it. A reconstruction may have been missed, and no other thickness was tried."], "structure": {"cell": {"a": 3.893, "c": 6.797}, "sites": [["Pd", "1a", 0, 0, 0], ["Pd", "4i", 0, 0.5, 0.2922], ["Zn", "1c", 0.5, 0.5, 0], ["P", "1b", 0, 0, 0.5]], "relaxed_in": "r²SCAN", "starting_structure": "a calculated one from the Materials Project", "slab": {"atoms": 56, "thickness_A": 13.5, "surface_cell": {"a": 3.89, "b": 15.67, "gamma": 90.0}}}, "values": {"surface_energy_J_per_m2": 1.51, "work_function_eV": 4.53, "tensile_surface_stress_averaged_over_directions_N_per_m": 1.8, "outer_atoms_move_out_from_slab_middle_A": {"Pd": -0.21}}, "ground_state": {"method": "r²SCAN", "program": "dft", "energy_above_hull_meV_per_atom": 0, "magnetic_order": "none"}, "notes_on_the_results": {"notes": ["Another cut of this face gives 1.51 J/m², as the mean of its two sides."]}, "run_times": {"this_property": ["The learned potential PET-OMat, first guess at the structure, which DFT may not use (7 atoms): 9 s on 4 vCPUs (AMD EPYC).", "The learned potential PET-OMat, screening and relaxations of candidate slabs, 3 runs (at most 112 atoms): from 35 s (1 face) to 3.5 min (13 faces) on 16 vCPUs, summing to 4.7 min.", "r²SCAN relaxation in a fixed cell, 5 runs (cell with vacuum): from 28 s (28 atoms, 49 k-points, 4 steps) to 91 s (56 atoms, 30 k-points, 5 steps) on 16 vCPUs (AMD EPYC), summing to 4.3 min.", "r²SCAN single point, 8 runs: from 17 s (14 atoms, 10×10×10 k-mesh) to 96 s (56 atoms, 56 k-points, cell with vacuum) on 16 vCPUs (AMD EPYC), summing to 5.9 min.", "r²SCAN single point, 2 runs (7 atoms): 36 s (1,904 k-points) and 48 s (1,960 k-points) on 4 vCPUs (AMD EPYC).", "Together these used 4.1 vCPU-hours.", "These runs were for 5 cuts of its faces together."]}}